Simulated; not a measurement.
{"formula": "Ca3SiO", "space_group": "Imma", "property": "point defect", "of": {"defect": "N on Si's site"}, "method": {"name": "r²SCAN supercell at one k-point, searched from several starting structures in PBEsol, corrected for its size, and set against HSE06's band edges", "program": "VASP 6.6.1, with our DFT code for the band edges and the permittivity, and pydefect 0.10.1 for the correction", "known_error": "Twenty donors' levels were 0.15 eV from measured ones on average, but the seven deeper than 0.1 eV were 0.4 off and the worst 1.4; formation energies were 0.5 eV off for Schottky and Frenkel pairs, nearly all in halides, and a like calculation of neutral oxygen vacancies was 0.8 eV off."}, "notes": ["N₂ and O₂ are taken as no richer than at 1000 K and 1 bar, and all else is at 0 K.", "Only the nearest neighbours are listed, so longer bonds may be left out.", "The remaining notes are on the crystal's structure and ground state.", "A measured crystal that otherwise matches it is reported with a distortion to a lower symmetry, which the calculated one lacks."], "caution": "Some of these results are doubtful; see the notes after them.", "values": {"host_band_gap_eV": 0.59, "stable_charges": [1, 0], "transition_levels": [{"charges": "+1/0", "above_valence_band_eV": 0.46, "below_conduction_band_eV": 0.13}], "formation_energy_with_fermi_level_at_valence_band_top_eV": {"+1": 2.09, "0": 2.55, "-1": 3.48}, "formation_energy_with_fermi_level_in_mid_gap_eV": 2.39, "growth_for_these_energies": {"favours_the_defect": "most", "chemical_potentials_from_elements_at_0_K_eV": {"N": -2.69, "Si": -1.76}, "in_equilibrium_with": ["solid CaO from the Materials Project", "solid Ca₂N from the Materials Project"]}, "unpaired_electrons": {"+1": 0, "0": 1}}, "structure": {"cell": {"a": 6.636, "b": 9.387, "c": 6.659}, "sites": [["Ca", "4e", 0, 0.25, 0.0361], ["Ca", "8g", 0.25, 0.5184, 0.25], ["Si", "4e", 0, 0.25, 0.501], ["O", "4a", 0, 0, 0]], "relaxed_in": "r²SCAN", "starting_structure": "a calculated one from the Materials Project"}, "ground_state": {"method": "r²SCAN", "program": "our DFT code", "energy_above_hull_meV_per_atom": 0, "magnetic_order": "none"}, "notes_on_the_results": {"notes": ["Charges from +1 to −1 were calculated, in a supercell of 60 atoms whose images lie 11.5 Å apart. There, at one mean-value k-point, away from Γ, VASP relaxed ten defect structures with PBEsol, and then, with r²SCAN, the best at each charge that the defect held. A relaxation stops, often at its first step in the second functional, once it is predicted to gain under 4 meV more in the first or 8 meV in the second, and that gain is counted. One that runs out of steps may have up to 50 meV left. The size correction (after Kumagai and Oba) uses a static permittivity of 28 to 32 by axis, from our DFT code's perturbation theory with r²SCAN. That functional gives this crystal a direct gap of only 0.30 eV, so the permittivity is a rough one, from a coarse k-mesh that avoids the points of high symmetry.", "Aligned by the mean electrostatic potential, HSE06's valence-band top lies 0.17 eV below r²SCAN's, and its conduction-band bottom 0.11 eV above r²SCAN's, whose gap is 0.30 eV with the supercell's settings. Unless it is said below, a deep level stays put while those edges move, so its depth changes by that edge's shift.", "No negative state was found to be stable in the gap (though the crossing (0/−1) lies only 0.35 eV inside the conduction band).", "At a charge of +1, it has 5 Ca at 2.44 to 2.47 Å, where Si had 12 Ca at 3.10 to 3.56 Å (of which 7 Ca are now 3.86 to 4.45 Å away), and lies 1.2 Å off the site. At a charge of 0, with one unpaired electron and 45% of the atoms' spin on one N, it has 5 Ca at 2.34 to 2.39 Å, where Si had 12 Ca at 3.10 to 3.56 Å (of which 7 Ca are now 3.93 to 4.61 Å away), and lies 1.4 Å off the site.", "The remaining notes are on the crystal's structure and ground state.", "In r²SCAN, a gap as narrow as this crystal's is often half the real one, or less."]}, "run_times": {"this_property": ["Our DFT code, r²SCAN single point (10 atoms, 48 k-points): 4 s on 4 vCPUs (AMD EPYC).", "Our DFT code, HSE06 single point (10 atoms, 4×4×4 k-mesh): 19 s on 16 vCPUs (AMD EPYC).", "Our DFT code, r²SCAN single point with band energies (10 atoms, 108 k-points, bands at 4 k-points): 10 s on 4 vCPUs (AMD EPYC).", "Our DFT code, r²SCAN DFPT permittivity and Born charges with their ground state (10 atoms, 48 k-points): 64 s on 16 vCPUs (AMD EPYC).", "Our DFT code, r²SCAN DFPT Γ-point phonons with their ground state (10 atoms, 48 k-points): 5.3 min on 16 vCPUs (AMD EPYC).", "pydefect, finite-size charge corrections, 9 runs: 1 to 2 s each on 4 vCPUs (AMD EPYC), summing to 15 s.", "Its runs, timed or not, include those on the perfect crystal, and any on an element, but not those behind its hull of competing phases."]}}